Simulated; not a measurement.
{"formula": "CaSc2Ga9", "space_group": "P4/mmm", "property": "plasma frequency and Fermi velocity", "method": {"name": "r²SCAN", "program": "The DFT code and BoltzTraP2 26.3.1", "known_error": "In our tests on 28 metals, its plasma frequencies missed the measured ones by 13% in the median and were mostly too high, most of all in the magnets Fe and FeSn, at 1.7 and 2.6 times the measured."}, "notes": ["BoltzTraP2 interpolated the bands from 612 irreducible k-points. The sums over the Fermi surface are at 300 K, without spin–orbit coupling. The plasma frequency is Drude's, unscreened. All electrons are taken to have one mean free path λ, which isn't calculated. Correlations that make electrons heavier are left out."], "structure": {"cell": {"a": 4.142, "c": 12.459}, "sites": [["Ca", "1a", 0, 0, 0], ["Sc", "2g", 0, 0, 0.3405], ["Ga", "1c", 0.5, 0.5, 0], ["Ga", "2e", 0, 0.5, 0.5], ["Ga", "2h", 0.5, 0.5, 0.3349], ["Ga", "4i", 0, 0.5, 0.1758]], "relaxed_in": "r²SCAN", "starting_structure": "a calculated one from the Alexandria database"}, "values": {"plasma_frequency_eV": 6.13, "rms_fermi_velocity_1e5_m_per_s": 7.95, "resistivity_times_mean_free_path_1e-16_ohm_m2": 11.3, "lowest_plasma_frequency_eV": 6.11, "highest_plasma_frequency_eV": 6.18, "resistivity_times_mean_free_path_along_best_axis_1e-16_ohm_m2": 11.3, "resistivity_times_mean_free_path_along_worst_axis_1e-16_ohm_m2": 11.4}, "ground_state": {"method": "r²SCAN", "program": "dft", "energy_above_hull_meV_per_atom": 71, "magnetic_order": "none"}, "notes_on_the_results": {"notes": ["The plasma frequency is 6.11 eV in the ab plane and 6.18 along c, with a root mean square of 6.13. On their own k-mesh, these sums have 0.41 states per eV and atom at the Fermi level.", "The resistivity times λ is 11.3 × 10⁻¹⁶ Ω m² in the ab plane and 11.4 along c, with a harmonic mean of 11.3."]}, "run_times": {"this_property": ["r²SCAN single point with band energies (12 atoms, 196 k-points, bands at 50 k-points): 20 s on 4 vCPUs (AMD EPYC).", "r²SCAN single point with band energies, 6 runs (12 atoms, 196 k-points): from 11 s (bands at 105 k-points) to 28 s (bands at 320 k-points) on 16 vCPUs (AMD EPYC), summing to 2.0 min.", "BoltzTraP2, band interpolation and Boltzmann transport, 4 runs (12 atoms): from 9 s (7 bands, 50 irreducible k-points) to 13 s (7 bands, 243 irreducible k-points) on 4 vCPUs (AMD EPYC), summing to 45 s.", "Together these used 36 vCPU-minutes."]}}